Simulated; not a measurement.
{"formula": "CsLiSO3·2H2O", "space_group": "Cm", "property": "relaxed structure and formation energy", "method": {"name": "r²SCAN", "program": "dft", "known_error": "On oxides and halides in our tests, it missed measured formation enthalpies by 0.07 eV per atom and volumes by 1% on average. Its competing phases and elements may have used one too. Put on one zero, their energies agreed within 0.13 meV per atom in nine of ten, but about one magnetic run in fifty ended in another state."}, "notes": ["The hull is built from a list of measured and predicted phases of these elements, in the same method. Most of those were relaxed by a learned potential and then loosely by DFT, which in a few left the potential's cell as it was.", "The formation energy leaves out zero-point energy, which matters with so much hydrogen.", "A label such as H1 counts that element's sites, in the structure's order.", "Our list of phases has no other structure of this formula, so none was compared.", "The gap in r²SCAN is typically 20 to 30% too narrow, by our tests."], "structure": {"cell": {"a": 11.914, "b": 5.655, "c": 4.766, "beta": 108.67}, "sites": [["Cs", "2a", 0, 0, 0], ["Li", "2a", 0.3216, 0, 0.3788], ["H", "2a", 0.5413, 0, 0.4515], ["H", "2a", 0.5417, 0, 0.7859], ["H", "4b", 0.2363, 0.1347, 0.7816], ["S", "2a", 0.7405, 0, 0.2804], ["O", "2a", 0.2247, 0, 0.6454], ["O", "2a", 0.4903, 0, 0.5781], ["O", "2a", 0.6044, 0, 0.1691], ["O", "4b", 0.2763, 0.2841, 0.1341]], "relaxed_in": "r²SCAN", "before_relaxation": {"source": "a measured one from the Crystallography Open Database", "space_group": "Cm", "cell": {"a": 11.927, "b": 5.67, "c": 4.828, "beta": 109.26}, "sites": [["Cs", "2a", 0, 0, 0], ["Li", "2a", 0.326, 0, 0.378], ["H", "2a", 0.535, 0, 0.427], ["H", "2a", 0.535, 0, 0.785], ["H", "4b", 0.232, 0.152, 0.743], ["S", "2a", 0.7418, 0, 0.281], ["O", "2a", 0.229, 0, 0.648], ["O", "2a", 0.496, 0, 0.574], ["O", "2a", 0.6073, 0, 0.167], ["O", "4b", 0.2789, 0.285, 0.14]]}}, "values": {"formation_energy_eV_per_atom": -1.477, "energy_above_hull_meV_per_atom": 45, "cohesive_energy_eV_per_atom": 3.87, "band_gap_eV": 5.01, "gap_is_direct": false, "least_direct_gap_eV": 5.43, "density_g_per_cm3": 2.79, "volume_Å3_per_atom": 12.68, "magnetic_order": "none", "dimensions_of_bonding": 3, "is_polar": true, "nearest_neighbours_Å": {"H–O": 0.98, "S–O": 1.53, "Li–O": 1.93, "Cs–O": 3.09}, "neighbours": {"Cs": "10 O at 3.09 to 3.59 Å, 1 Li at 3.68 Å and 2 S at 3.74 and 3.81 Å [2 more S at 3.94 Å]", "Li": "4 O (1 at 1.93, 2 at 1.96 and 1 at 1.97 Å) [LiO₄ tetrahedron, angles 106 to 115°]", "H1 and H2": "1 O at 0.98 Å, facing 1 O at 1.74 Å (O–H···O 168°)", "H3": "1 O at 0.98 Å, facing 1 O at 1.80 Å (O–H···O 157°)", "S": "3 O (2 at 1.53 and 1 at 1.54 Å) and 2 Cs at 3.74 and 3.81 Å", "O1 and O2": "2 H at 0.98 Å (102 to 108° apart), 1 Li at 1.93 to 1.97 Å and 2 Cs at 3.37 to 3.59 Å", "O3": "1 S at 1.54 Å and 2 Cs at 3.09 Å", "O4": "1 S at 1.53 Å, 1 Li at 1.96 Å and 2 Cs at 3.18 and 3.53 Å"}, "lowest_mixture_of_other_formulas": [{"formula": "CsLiSO4", "space_group": "P2_1/c", "share_of_atoms": 0.438, "formation_energy_eV_per_atom": -2.06, "structure_is_from": "the Materials Project"}, {"formula": "H2O", "space_group": "Cmc2_1", "share_of_atoms": 0.375, "formation_energy_eV_per_atom": -1.045, "structure_is_from": "the Materials Project"}, {"formula": "LiOH·H2O", "space_group": "C2/m", "share_of_atoms": 0.125, "formation_energy_eV_per_atom": -1.361, "structure_is_from": "the Materials Project"}, {"formula": "CsSH", "space_group": "I4/m", "share_of_atoms": 0.062, "formation_energy_eV_per_atom": -0.938, "structure_is_from": "the Materials Project"}], "energy_above_that_mixture_meV_per_atom": 45}, "measured": ["Measured at an unlisted temperature: a = 11.927 Å, b = 5.670 Å, c = 4.828 Å and β = 109.26° (Archer et al., Canadian Journal of Chemistry 57, 899, 1979; COD 1529566). The relaxed volume is 1.3% smaller. In the measured cell, the relaxed fractional coordinates put every atom but H within 0.05 Å of its measured place, and every H within 0.21 Å. A measured place of H is often rough, above all where it was found with X-rays, which hardly see H and put it too near the atom that it is bonded to.", "Measured: volume 12.84 Å³/atom (diffraction)."], "notes_on_the_results": {"notes": ["DFT reaches this structure both by itself and after a learned potential has taken the relaxation's first steps. No distortion of lower symmetry was looked for, except any that an order of spins or orbitals brings, so the crystal may be unstable against one.", "Through its 4 O, Li shares corners with 2 S. Through its 3 O, S shares corners with 2 Li. That count leaves out Cs.", "The formation energy is relative to bcc Cs, bcc Li, H₂ molecules, orthorhombic S₈ and O₂ molecules.", "The relaxed crystal is itself among the listed phases, one from the Materials Project, and the Materials Project or the COD lists a sample in its space group.", "No moments survive from a start with parallel spins.", "The band gap is indirect, from the zone-boundary point k = (1, 0, −0.5) to a point near k = (0.37, 0, 0). The least direct gap lies at the zone-boundary point k = (0.5, 0.5, 0). Here k is in the reciprocal axes of the conventional cell."]}, "run_times": {"relaxation_and_ground_state": ["r²SCAN single point, 3 runs (12 atoms): from 14 s (60 k-points, spin-polarised) to 17 s (256 k-points) on 4 vCPUs (AMD EPYC), summing to 45 s.", "r²SCAN relaxation, 2 runs (12 atoms): 17 s (60 k-points, 8 steps) and 18 s (48 k-points, 11 steps) on 4 vCPUs (AMD EPYC).", "r²SCAN single point with band energies (12 atoms, 60 k-points, bands at 114 k-points): 9 s on 16 vCPUs (AMD EPYC).", "r²SCAN single point with band energies, 2 runs (12 atoms, 60 k-points): 8 s (bands at 11 k-points) and 12 s (bands at 36 k-points) on 4 vCPUs (AMD EPYC).", "Together these used 9.1 vCPU-minutes."]}}